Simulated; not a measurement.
{"material": "amorphous Si₆₁Al₁₅Zr₁₃B₁₁ oxynitride with 45% N", "nominal_atomic_percent": {"Al": 5.94, "B": 4.35, "N": 27.19, "O": 33.23, "Si": 24.14, "Zr": 5.15}, "how_its_cells_were_made": "The learned potential PET-MAD-S 1.6 cooled 6 melts of about 98 atoms (starting temperature 3500 to 4400 K) at 97 to 120 K/ps, with its pressure corrected to DFT's, to 45% of their starting temperature, and then to 300 K in a few ps. VASP, in r²SCAN+rVV10 without spin, then relaxed each glass's atoms and volume at 0 K. Springs kept the hot anions from pairing. So fast a quench leaves more disorder than a real glass has, and the composition may really crystallise or unmix.", "caution": "Some of these results are doubtful; see the notes after them.", "cell": "Number 6 of 6. One cell's values scatter about the glass's.", "atoms_in_the_cell": {"Al": 6, "B": 5, "N": 27, "O": 34, "Si": 24, "Zr": 5}, "structure": {"method": "A learned potential's quench, last relaxed in r²SCAN+rVV10 by our DFT code.", "cubic_cell_side_angstrom": 10.683, "positions_angstrom": {"Al": [[2.97, 10.21, 0.54], [4.39, 8.39, 2.78], [8.02, 9.0, 6.3], [8.28, 3.09, 7.41], [3.34, 6.27, 1.4], [9.85, 6.06, 4.17]], "B": [[7.86, 0.53, 6.11], [2.91, 2.17, 10.02], [5.01, 2.17, 6.78], [4.68, 0.68, 9.01], [5.53, 7.72, 8.36]], "N": [[7.87, 10.26, 5.01], [7.34, 9.73, 2.45], [1.28, 2.09, 9.46], [3.34, 0.69, 9.55], [8.11, 1.93, 6.02], [3.64, 10.03, 2.25], [7.35, 4.67, 1.5], [1.41, 9.77, 7.99], [6.65, 7.44, 8.97], [3.9, 6.08, 10.24], [3.36, 3.32, 9.15], [10.12, 8.43, 9.85], [9.36, 3.15, 10.68], [7.63, 10.42, 7.37], [1.18, 10.04, 0.05], [4.22, 7.83, 7.97], [5.03, 2.93, 5.74], [5.25, 1.36, 7.86], [9.73, 9.26, 1.92], [5.41, 0.57, 4.11], [2.29, 7.06, 5.93], [5.66, 8.5, 4.13], [9.02, 0.34, 0.28], [8.98, 4.4, 3.86], [3.84, 2.25, 3.23], [6.52, 3.12, 3.3], [2.05, 1.64, 7.11]], "O": [[4.91, 3.65, 1.16], [7.17, 7.42, 6.13], [0.82, 4.57, 9.87], [2.83, 4.62, 2.07], [1.53, 6.35, 1.08], [2.99, 7.2, 3.14], [2.68, 0.38, 4.69], [10.05, 5.43, 1.37], [7.66, 4.74, 7.37], [1.57, 4.4, 7.2], [1.77, 7.47, 9.24], [4.94, 7.06, 1.67], [3.64, 8.72, 10.52], [0.64, 2.29, 4.81], [9.97, 3.46, 7.48], [0.5, 7.8, 4.33], [6.99, 2.02, 0.7], [0.81, 3.41, 1.48], [4.84, 6.41, 5.62], [5.89, 4.67, 9.61], [10.19, 5.67, 5.85], [8.59, 5.7, 10.02], [7.77, 1.91, 8.9], [8.73, 7.29, 3.56], [9.47, 8.2, 6.87], [9.04, 1.32, 2.82], [2.94, 2.12, 0.75], [10.3, 6.05, 8.21], [0.93, 5.55, 3.53], [3.93, 5.3, 7.68], [7.69, 7.4, 1.14], [0.41, 10.54, 5.66], [6.56, 5.83, 3.96], [5.78, 0.03, 9.6]], "Si": [[1.05, 4.99, 1.94], [2.03, 3.11, 8.05], [3.41, 7.53, 9.51], [6.1, 7.07, 4.9], [3.72, 6.6, 6.73], [8.69, 10.67, 2.01], [1.87, 0.62, 8.5], [10.19, 9.7, 0.36], [8.36, 8.27, 2.32], [1.47, 1.1, 5.53], [3.78, 0.51, 3.48], [7.42, 4.62, 3.36], [5.31, 2.3, 4.21], [0.99, 8.97, 9.39], [6.75, 0.63, 8.39], [8.79, 4.66, 0.6], [3.54, 3.12, 1.87], [6.56, 10.0, 3.96], [0.41, 3.18, 10.55], [4.32, 4.74, 9.18], [1.85, 6.9, 4.28], [0.01, 4.86, 7.13], [8.35, 1.8, 10.5], [6.4, 3.21, 1.59]], "Zr": [[9.37, 2.44, 4.41], [0.6, 8.68, 6.22], [6.27, 6.36, 0.18], [0.02, 6.44, 10.21], [8.24, 6.47, 7.85]]}}, "density": {"method": "The volume that VASP's r²SCAN+rVV10 gave after the learned potential's quench.", "known_error": "It was 4% from the measured density (root mean square) in 45 oxide glasses and dense films.", "g_per_cm3": 3.09}, "thermal_conductivity": {"method": "Calculated by the harmonic theory of Allen and Feldman, in r²SCAN+rVV10 without spin, by our plane-wave PAW DFT code. That relaxed the cell's atoms again at its volume, to 0.003 eV/Å, and found its force constants by perturbation theory, at 500 eV and Γ. They were interpolated to 4×4×4 wavevectors, with the long-ranged forces of the Born charges. A mode's diffusivity sums its couplings to the others by the heat flux, and we gave that sum's delta function a Gaussian's standard deviation of 1.6 meV, which is four spacings of the lower half of the modes. The modes have Bose–Einstein statistics, and the structure is frozen at every temperature. Anharmonicity, the long free paths of sound waves, any electrons' heat and a film's interfaces are left out.", "known_error": "It usually reads low, and it failed its check on films. For about 55 bulk oxide glasses at room temperature, it gave a median 0.8 of the measured value, and 0.65 to 1.1 for eight in ten. About a quarter of those were measured as diffusivities, which we multiplied by our own heat capacities. For 19 oxide and nitride films the median was 0.8 too, but that range was 0.5 to 1.6, and it predicted the changes between one laboratory's films no better than assuming none. In–Zn and In–Ga–Zn oxides read 0.45 to 0.75, and no oxide of Hf or Zr could be checked. Other temperatures are nearly unchecked, and the cold values can be much lower still, as Si₃N₄'s was at 100 K.", "at_300_k_w_per_m_k": 0.985, "along_x_y_and_z_at_300_k_w_per_m_k": [0.973, 0.983, 1.0], "by_temperature_w_per_m_k": {"100 K": 0.428, "150 K": 0.637, "200 K": 0.789, "250 K": 0.901, "300 K": 0.985, "400 K": 1.1, "500 K": 1.17, "600 K": 1.21}}, "dielectric_response": {"method": "Perturbation theory in r²SCAN+rVV10 by our DFT code, on a shifted 2×2×2 mesh, with the ions' part from the harmonic modes at Γ. One soft mode can dominate that part in a cell.", "known_error": "These weren't themselves checked against measurements. In 356 oxide cells both constants were a median 2% above those of a method in VASP, whose static constant erred by about 25% against measured oxides. That one was 1.6 to 1.8 times too high for five of nine films with much La or Zr, and only 0.4 to 0.6 of the four highest measured constants, those of Nb₂O₅, SrTa₂O₆, LaLuO₃ and a bismuth borate.", "electronic_dielectric_constant": 3.37, "static_dielectric_constant": 8.54, "mean_born_charges_e": {"Al": 2.9, "B": 1.84, "N": -2.22, "O": -1.98, "Si": 3.26, "Zr": 4.54}}, "notes_on_the_results": {"caution": ["In this cell, as last relaxed in r²SCAN+rVV10 by our DFT code, boron has only two neighbours within 2 Å at 2 of 5 sites. The learned potential's fast quench often leaves such atoms, which a real glass needn't have. In r²SCAN+rVV10, cells with them typically have a harmonic mode at 1,800 to 2,100 cm⁻¹, which cells without them lack."]}, "run_times": ["r²SCAN+rVV10 relaxation, perturbation theory with a field and Allen–Feldman sums in our DFT code (101 atoms): 418 s on 16 vCPUs (AMD EPYC)."]}